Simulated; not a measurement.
{"material": "TiNi₃ on GaN(000-1)", "family": "contacts to nitride semiconductors", "design": {"semiconductor": "GaN", "face": "(000-1)", "contact": "TiNi3"}, "name": "TiNi₃ on GaN(000-1)", "semiconductor": "GaN", "semiconductor_face": "(000-1)", "contact": "TiNi3", "contact_structure": "relaxed from COD 1010452", "contact_space_group": "P6_3/mmc", "spin": "none, so any magnetic order is left out", "terminating_element": null, "segregated_element": null, "method": "Periodic cells of alternating semiconductor and contact, each with two interfaces and its own orientation of the contact, which takes the strain. The learned potential PET-MAD chose each cell's endings and arrangement. Our DFT code then relaxed all but the semiconductor's middle in r²SCAN (PAW, 480 eV). A barrier joins r²SCAN's Fermi level to the bulk's HSE06 band edges through the electrostatic potential in that middle, with spin–orbit coupling in the valence edge. It is the named face's, and the interface energy is the mean of that face's and the opposite one's. The interface energy is against the bulk semiconductor and the strained contact, whose strain energy is the learned potential's, at the chemical potentials given, which are in the middle of any range that is left free, and against the pure element for any added atoms. That with no reservoir has each cell at the potentials that favour it least, of those that the two crystals allow. A relaxation has settled once its forces are under 0.12 eV/Å and the next step promises under 0.03 eV, or once they are under 0.35 eV/Å and two steps have gained under 0.03 eV.", "check_against_measurements": {"summary": "This method failed its comparison with measurements on such contacts. Against published electron barriers of 13 contacts on GaN and AlN, it was 1.16 eV off (root mean square), though studies of n-type and p-type layers differ by more than that among themselves. Within one study, the difference between two contacts was 1.00 eV off, which is worse than the 0.42 eV of predicting none. AlGaN₂, BN, most compounds and interface energies are unchecked. That comparison came before the search was made to favour stoichiometric faces, and a rerun of most of its cases was still worse than predicting none. The calculated gaps of GaN and AlN are 3.15 and 5.61 eV, against a measured 3.43 (Liu et al., MRS Proceedings) and 6.02 (Physical Review B 82, 075208, 2010). So these values are this method's, and aren't known to be a real contact's.", "properties": {}}, "notes": ["with one cell, the barrier is that of the arrangement found, and another search could give a different one", "on this polar face the barrier is rough, as the potential's slope in the semiconductor's middle is followed in a straight line to the face", "every interface is clean and at 0 K; the search lets the outer 3 to 4 Å of each crystal mix, which for a reactive metal can take up most or all of the contact, as that may be only 11 Å thick", "the search is short and can miss the lowest arrangement, and the barriers have no image lowering or band bending", "the k-mesh is shifted to leave out the zone's centre, so states at a band's very edge aren't sampled; a negative barrier means that the Fermi level lies in the band, and its size is rough", "VASP supplied the band edges' small steps from the k-mesh to the true extrema, and the spin–orbit shift", "in choosing the cells, any more or less N than a stoichiometric face has was priced at whichever end of the semiconductor's range of chemical potentials favours it least", "the search could add or remove outer atoms, so the element that meets the contact needn't be the one that usually ends this face"], "electron_barrier_eV": 1.08, "hole_barrier_eV": 2.07, "hse06_band_gap_eV": 3.15, "interface_energy_J_per_m2": 1.66, "interface_energy_with_no_reservoir_J_per_m2": 2.04, "values_are": "means over the cells", "cells_without_a_result": 0, "barrier_standard_error_eV": 0.27, "barrier_standard_error_is": "from the 0.27 eV by which such a contact's cells usually scatter", "chemical_potentials_against_the_elements_eV": {"Ga": -0.65, "N": -0.65, "Ti": -0.94, "Ni": -0.31}, "cells": [{"contact_face": "(0001)", "contact_strains_percent": [-3.6, -3.6], "area_angstrom2": 61.6, "formula": "Ga62N64Ni58Ti21", "electron_barrier_eV": 1.08, "hole_barrier_eV": 2.07, "interface_energy_J_per_m2": 1.66, "rough_electron_barrier_at_the_opposite_face_eV": 1.17, "k_mesh": [4, 4, 1], "largest_force_eV_per_angstrom": 0.113, "relaxation_settled": true, "thickest_mixed_layer_angstrom": 0.6, "contact_atoms": 79, "contact_atoms_over_3.6_angstrom_from_the_semiconductors": 54, "structure_from_the_learned_potential": {"lattice_angstrom": [[6.377, 5.523, 0.0], [-7.971, 2.761, 0.0], [-3.076, -0.748, 38.139]], "species": ["Ni", "Ni", "Ni", "Ni", "Ni", "Ni", "Ni", "Ni", "Ni", "Ti", "Ti", "Ti", "Ti", "Ni", "Ni", "Ni", "Ni", "Ni", "Ni", "Ni", "Ni", "Ni", "Ti", "Ti", "Ga", "Ga", "Ga", "N", "Ga", "Ga", "Ga", "N", "N", "N", "N", "N", "N", "Ga", "Ga", "Ga", "Ga", "Ga", "Ga", "Ga", "N", "N", "N", "N", "N", "N", "N", "Ga", "Ga", "Ga", "Ga", "Ga", "Ga", "Ga", "N", "N", "N", "N", "N", "N", "N", "Ga", "Ga", "Ga", "Ga", "Ga", "Ga", "Ga", "N", "N", "N", "N", "N", "N", "N", "Ga", "Ga", "Ga", "Ga", "Ga", "Ga", "Ga", "N", "N", "N", "N", "N", "N", "N", "Ga", "Ga", "Ga", "Ga", "Ga", "Ga", "Ga", "N", "N", "N", "N", "N", "N", "N", "Ga", "Ga", "Ga", "Ga", "Ga", "Ga", "Ga", "N", "N", "N", "N", "N", "N", "N", "Ga", "Ga", "Ga", "Ga", "Ga", "Ga", "Ga", "N", "N", "N", "N", "N", "N", "N", "Ga", "Ga", "Ga", "Ga", "Ga", "Ga", "Ga", "N", "N", "N", "N", "N", "N", "N", "Ni", "Ni", "Ti", "Ni", "Ni", "Ti", "Ti", "N", "Ti", "Ti", "Ni", "Ni", "Ti", "Ni", "Ni", "Ni", "Ni", "Ni", "Ni", "Ni", "Ti", "Ti", "Ti", "Ni", "Ni", "Ni", "Ni", "Ni", "Ni", "Ni", "Ni", "Ni", "Ni", "Ni", "Ni", "Ni", "Ni", "Ni", "Ni", "Ni", "Ni", "Ti", "Ti", "Ti", "Ni", "Ni", "Ni", "Ti", "Ti", "Ti", "Ni", "Ni", "Ni", "Ni", "Ni", "Ni"], "cartesian_positions_angstrom": [[-2.974, 5.074, -15.128], [-0.505, 5.541, -15.131], [-1.336, 3.171, -15.127], [-2.136, 0.924, -15.086], [1.837, 5.972, -15.095], [3.453, 4.128, -15.089], [0.219, 1.384, -15.093], [-6.113, 2.26, -15.098], [-5.298, 4.62, -15.096], [-3.746, 2.762, -15.031], [-2.12, 7.363, -15.034], [1.053, 3.657, -15.036], [-1.6, 4.596, -13.146], [-4.732, 1.782, -13.003], [-0.877, 0.43, -12.999], [2.4, 3.286, -13.004], [-2.397, 2.22, -12.997], [0.854, 5.093, -13.005], [-0.776, 6.889, -12.948], [-3.998, 4.163, -12.95], [-0.027, 2.736, -12.948], [-3.261, 6.474, -12.999], [-6.383, 3.675, -13.02], [3.192, 5.519, -10.907], [-1.616, 8.191, -10.778], [-4.694, 2.782, -10.78], [1.529, 2.82, -10.78], [-6.377, 3.677, -10.184], [-3.202, 5.521, -10.733], [-1.587, 2.743, -10.733], [0.011, 5.53, -10.735], [-1.651, 0.86, -10.057], [1.673, 6.418, -10.062], [3.169, 3.756, -10.06], [-3.169, 3.701, -10.009], [-0.029, 3.683, -10.009], [-1.583, 6.41, -10.008], [-1.588, 6.432, -8.072], [-0.009, 3.678, -8.073], [-1.604, 0.907, -8.079], [-3.184, 3.687, -8.073], [1.608, 6.436, -8.083], [3.185, 3.692, -8.081], [-6.377, 3.678, -8.159], [1.597, 2.746, -7.485], [6.385, 5.527, -7.484], [-4.794, 2.761, -7.486], [-3.196, 5.529, -7.452], [0.012, 5.52, -7.452], [-1.599, 2.746, -7.452], [3.188, 5.519, -7.438], [-4.788, 2.763, -5.516], [-3.19, 5.524, -5.498], [-1.595, 2.757, -5.498], [0.004, 5.522, -5.498], [0.006, 0.003, -5.515], [1.595, 2.754, -5.516], [3.189, 5.522, -5.488], [-6.377, 3.68, -4.876], [3.183, 3.678, -4.872], [-3.192, 3.679, -4.877], [-1.593, 6.445, -4.877], [-1.59, 0.915, -4.872], [0.003, 3.677, -4.877], [1.595, 6.448, -4.872], [-6.377, 3.682, -2.917], [3.188, 3.682, -2.917], [-3.188, 3.682, -2.917], [-1.594, 6.443, -2.917], [-1.594, 0.92, -2.917], [0.0, 3.682, -2.917], [1.594, 6.443, -2.917], [-4.783, 2.761, -2.277], [-3.188, 5.522, -2.277], [-1.594, 2.761, -2.277], [0.0, 5.522, -2.277], [0.0, 0.0, -2.277], [1.594, 2.761, -2.277], [3.188, 5.522, -2.277], [-4.783, 2.761, -0.32], [-3.188, 5.522, -0.32], [-1.594, 2.761, -0.32], [0.0, 5.522, -0.32], [0.0, 0.0, -0.32], [1.594, 2.761, -0.32], [3.188, 5.522, -0.32], [-6.377, 3.682, 0.32], [3.188, 3.682, 0.32], [-3.188, 3.682, 0.32], [-1.594, 6.443, 0.32], [-1.594, 0.92, 0.32], [0.0, 3.682, 0.32], [1.594, 6.443, 0.32], [-6.377, 3.682, 2.277], [3.188, 3.682, 2.277], [-3.188, 3.682, 2.277], [-1.594, 6.443, 2.277], [-1.594, 0.92, 2.277], [0.0, 3.682, 2.277], [1.594, 6.443, 2.277], [-4.783, 2.761, 2.917], [-3.188, 5.522, 2.917], [-1.594, 2.761, 2.917], [0.0, 5.522, 2.917], [0.0, 0.0, 2.917], [1.594, 2.761, 2.917], [3.188, 5.522, 2.917], [-4.782, 2.768, 4.863], [-3.19, 5.524, 4.866], [-1.592, 2.76, 4.865], [-0.003, 5.521, 4.864], [-0.001, 0.008, 4.865], [1.593, 2.767, 4.861], [3.197, 5.524, 4.866], [-6.377, 3.69, 5.51], [3.184, 3.682, 5.512], [-3.184, 3.681, 5.511], [-1.596, 6.45, 5.502], [-1.592, 0.926, 5.53], [-0.001, 3.678, 5.518], [1.596, 6.444, 5.488], [1.604, 6.437, 7.42], [-1.601, 6.457, 7.444], [-6.386, 3.704, 7.454], [-3.175, 3.682, 7.456], [3.178, 3.68, 7.461], [-0.002, 3.669, 7.468], [-1.587, 0.934, 7.488], [0.003, 5.525, 8.049], [-4.792, 2.76, 8.06], [-3.191, 5.522, 8.079], [3.188, 5.525, 8.091], [-7.957, 2.768, 8.117], [1.589, 2.768, 8.153], [-1.595, 2.776, 8.161], [0.006, 5.551, 9.961], [-4.824, 2.708, 9.965], [-3.197, 5.516, 10.017], [3.179, 5.511, 10.037], [-7.927, 2.751, 10.074], [1.6, 2.782, 10.133], [-1.599, 2.798, 10.136], [-1.587, 6.417, 10.616], [1.588, 6.424, 10.659], [-1.574, 0.923, 10.661], [-3.257, 3.676, 10.699], [3.21, 3.686, 10.694], [-6.33, 3.695, 10.781], [-0.0, 3.739, 10.781], [-1.754, 6.188, 12.476], [3.799, 3.686, 12.492], [-4.164, 3.552, 12.47], [1.837, 6.364, 12.568], [0.96, 1.15, 12.549], [-1.648, 0.566, 12.597], [0.136, 4.63, 12.599], [-2.98, 2.016, 13.084], [-0.41, 7.516, 13.968], [2.695, 3.873, 14.49], [-3.584, 4.81, 14.483], [-2.828, 7.054, 14.524], [-1.99, 2.94, 14.537], [0.375, 3.319, 14.627], [-1.263, 5.232, 14.627], [-0.356, 1.09, 14.64], [-5.976, 4.307, 14.651], [-4.442, 2.418, 14.673], [3.484, 6.149, 14.715], [1.123, 5.692, 14.772], [0.085, 4.746, 16.796], [-4.669, 3.855, 16.726], [4.887, 5.666, 16.75], [-2.293, 4.308, 16.68], [-7.058, 3.374, 16.695], [2.492, 5.218, 16.75], [-0.708, 2.449, 16.716], [0.881, 7.082, 16.724], [-3.889, 6.155, 16.657], [1.703, 2.928, 16.71], [-3.079, 2.014, 16.74], [-1.475, 6.632, 16.625], [-3.308, 3.381, 18.829], [-1.716, 7.971, 18.822], [1.472, 4.288, 18.846], [-0.994, 3.814, 18.842], [-5.772, 2.9, 18.828], [3.792, 4.74, 18.838], [-1.764, 1.582, 18.843], [-0.177, 6.19, 18.832], [-4.946, 5.271, 18.822], [0.64, 1.992, 18.793], [2.215, 6.612, 18.811], [-2.546, 5.7, 18.766], [-0.69, 2.466, 20.941], [0.894, 7.067, 20.939], [-3.884, 6.151, 20.919], [0.1, 4.766, 20.958], [-4.681, 3.848, 20.916], [4.884, 5.686, 20.938], [-2.287, 4.31, 20.927], [-7.073, 3.381, 20.925], [2.49, 5.231, 20.947], [1.696, 2.929, 20.933], [-3.083, 2.009, 20.93], [-1.496, 6.605, 20.933]]}, "structure_relaxed_in_r2scan": {"lattice_angstrom": [[6.377, 5.523, 0.0], [-7.971, 2.761, 0.0], [-3.068, -0.749, 38.115]], "species": ["Ni", "Ni", "Ni", "Ni", "Ni", "Ni", "Ni", "Ni", "Ni", "Ti", "Ti", "Ti", "Ti", "Ni", "Ni", "Ni", "Ni", "Ni", "Ni", "Ni", "Ni", "Ni", "Ti", "Ti", "Ga", "Ga", "Ga", "N", "Ga", "Ga", "Ga", "N", "N", "N", "N", "N", "N", "Ga", "Ga", "Ga", "Ga", "Ga", "Ga", "Ga", "N", "N", "N", "N", "N", "N", "N", "Ga", "Ga", "Ga", "Ga", "Ga", "Ga", "Ga", "N", "N", "N", "N", "N", "N", "N", "Ga", "Ga", "Ga", "Ga", "Ga", "Ga", "Ga", "N", "N", "N", "N", "N", "N", "N", "Ga", "Ga", "Ga", "Ga", "Ga", "Ga", "Ga", "N", "N", "N", "N", "N", "N", "N", "Ga", "Ga", "Ga", "Ga", "Ga", "Ga", "Ga", "N", "N", "N", "N", "N", "N", "N", "Ga", "Ga", "Ga", "Ga", "Ga", "Ga", "Ga", "N", "N", "N", "N", "N", "N", "N", "Ga", "Ga", "Ga", "Ga", "Ga", "Ga", "Ga", "N", "N", "N", "N", "N", "N", "N", "Ga", "Ga", "Ga", "Ga", "Ga", "Ga", "Ga", "N", "N", "N", "N", "N", "N", "N", "Ni", "Ni", "Ti", "Ni", "Ni", "Ti", "Ti", "N", "Ti", "Ti", "Ni", "Ni", "Ti", "Ni", "Ni", "Ni", "Ni", "Ni", "Ni", "Ni", "Ti", "Ti", "Ti", "Ni", "Ni", "Ni", "Ni", "Ni", "Ni", "Ni", "Ni", "Ni", "Ni", "Ni", "Ni", "Ni", "Ni", "Ni", "Ni", "Ni", "Ni", "Ti", "Ti", "Ti", "Ni", "Ni", "Ni", "Ti", "Ti", "Ti", "Ni", "Ni", "Ni", "Ni", "Ni", "Ni"], "cartesian_positions_angstrom": [[-2.972, 5.076, -15.12], [-0.498, 5.542, -15.123], [-1.333, 3.167, -15.12], [-2.138, 0.924, -15.092], [1.848, 5.966, -15.097], [3.461, 4.13, -15.1], [0.221, 1.384, -15.09], [-6.106, 2.254, -15.095], [-5.292, 4.62, -15.094], [-3.739, 2.766, -15.042], [-2.114, 7.362, -15.037], [1.054, 3.656, -15.04], [-1.602, 4.602, -13.174], [-4.72, 1.778, -13.023], [-0.886, 0.426, -13.017], [2.403, 3.307, -13.024], [-2.408, 2.228, -13.001], [0.858, 5.083, -12.999], [-0.782, 6.898, -12.932], [-3.996, 4.15, -12.934], [-0.016, 2.747, -12.933], [-3.251, 6.49, -12.999], [-6.385, 3.679, -13.071], [3.19, 5.522, -10.858], [-1.607, 8.196, -10.803], [-4.704, 2.793, -10.804], [1.526, 2.814, -10.804], [-6.378, 3.682, -10.153], [-3.192, 5.518, -10.763], [-1.589, 2.761, -10.768], [-0.001, 5.528, -10.763], [-1.647, 0.87, -10.066], [1.664, 6.423, -10.068], [3.172, 3.753, -10.067], [-3.171, 3.7, -10.009], [-0.025, 3.688, -10.009], [-1.587, 6.416, -10.007], [-1.589, 6.436, -8.081], [-0.008, 3.679, -8.082], [-1.6, 0.913, -8.089], [-3.186, 3.689, -8.082], [1.603, 6.441, -8.089], [3.185, 3.69, -8.088], [-6.377, 3.682, -8.159], [1.599, 2.751, -7.48], [6.383, 5.531, -7.48], [-4.794, 2.762, -7.48], [-3.196, 5.532, -7.451], [0.012, 5.523, -7.451], [-1.599, 2.75, -7.451], [3.188, 5.522, -7.444], [-4.789, 2.763, -5.516], [-3.191, 5.526, -5.5], [-1.596, 2.757, -5.5], [0.005, 5.523, -5.5], [0.005, 0.004, -5.516], [1.595, 2.755, -5.516], [3.188, 5.522, -5.494], [-6.377, 3.682, -4.873], [3.183, 3.68, -4.869], [-3.192, 3.681, -4.874], [-1.593, 6.446, -4.874], [-1.59, 0.917, -4.869], [0.002, 3.679, -4.874], [1.595, 6.448, -4.869], [-6.377, 3.682, -2.917], [3.188, 3.682, -2.917], [-3.188, 3.682, -2.917], [-1.594, 6.443, -2.917], [-1.594, 0.92, -2.917], [0.0, 3.682, -2.917], [1.594, 6.443, -2.917], [-4.783, 2.761, -2.277], [-3.188, 5.522, -2.277], [-1.594, 2.761, -2.277], [0.0, 5.522, -2.277], [0.0, 0.0, -2.277], [1.594, 2.761, -2.277], [3.188, 5.522, -2.277], [-4.783, 2.761, -0.32], [-3.188, 5.522, -0.32], [-1.594, 2.761, -0.32], [0.0, 5.522, -0.32], [0.0, 0.0, -0.32], [1.594, 2.761, -0.32], [3.188, 5.522, -0.32], [-6.377, 3.682, 0.32], [3.188, 3.682, 0.32], [-3.188, 3.682, 0.32], [-1.594, 6.443, 0.32], [-1.594, 0.92, 0.32], [0.0, 3.682, 0.32], [1.594, 6.443, 0.32], [-6.377, 3.682, 2.277], [3.188, 3.682, 2.277], [-3.188, 3.682, 2.277], [-1.594, 6.443, 2.277], [-1.594, 0.92, 2.277], [0.0, 3.682, 2.277], [1.594, 6.443, 2.277], [-4.783, 2.761, 2.917], [-3.188, 5.522, 2.917], [-1.594, 2.761, 2.917], [0.0, 5.522, 2.917], [0.0, 0.0, 2.917], [1.594, 2.761, 2.917], [3.188, 5.522, 2.917], [-4.786, 2.768, 4.867], [-3.194, 5.525, 4.87], [-1.596, 2.761, 4.867], [-0.007, 5.522, 4.869], [-0.005, 0.009, 4.87], [1.59, 2.767, 4.865], [3.192, 5.524, 4.87], [-6.38, 3.692, 5.51], [3.181, 3.683, 5.514], [-3.188, 3.682, 5.51], [-1.601, 6.451, 5.502], [-1.596, 0.928, 5.525], [-0.005, 3.679, 5.515], [1.592, 6.446, 5.489], [1.597, 6.441, 7.427], [-1.611, 6.457, 7.449], [-6.392, 3.709, 7.459], [-3.183, 3.685, 7.46], [3.172, 3.683, 7.47], [-0.009, 3.673, 7.468], [-1.595, 0.939, 7.487], [-0.005, 5.527, 8.043], [-4.798, 2.764, 8.061], [-3.199, 5.522, 8.086], [3.184, 5.53, 8.089], [-7.968, 2.772, 8.106], [1.581, 2.774, 8.154], [-1.601, 2.78, 8.158], [-0.012, 5.558, 9.963], [-4.842, 2.719, 9.976], [-3.208, 5.514, 10.038], [3.167, 5.519, 10.044], [-7.946, 2.758, 10.07], [1.584, 2.796, 10.145], [-1.613, 2.802, 10.143], [-1.6, 6.428, 10.608], [1.57, 6.426, 10.638], [-1.589, 0.931, 10.67], [-3.271, 3.673, 10.718], [3.201, 3.695, 10.698], [-6.358, 3.703, 10.746], [-0.019, 3.758, 10.797], [-1.721, 6.246, 12.481], [3.826, 3.765, 12.483], [-4.131, 3.52, 12.516], [1.839, 6.399, 12.54], [0.996, 1.056, 12.545], [-1.617, 0.556, 12.604], [0.115, 4.625, 12.618], [-2.974, 1.997, 13.074], [-0.391, 7.513, 14.015], [2.715, 3.846, 14.51], [-3.568, 4.792, 14.493], [-2.814, 7.048, 14.537], [-1.967, 2.926, 14.557], [0.39, 3.307, 14.611], [-1.251, 5.208, 14.613], [-0.343, 1.089, 14.639], [-5.96, 4.299, 14.643], [-4.41, 2.397, 14.683], [3.505, 6.14, 14.711], [1.142, 5.667, 14.74], [0.098, 4.736, 16.766], [-4.658, 3.845, 16.721], [4.905, 5.661, 16.741], [-2.281, 4.295, 16.691], [-7.049, 3.362, 16.675], [2.506, 5.208, 16.733], [-0.694, 2.443, 16.724], [0.891, 7.067, 16.696], [-3.874, 6.142, 16.657], [1.714, 2.922, 16.706], [-3.064, 2.003, 16.738], [-1.461, 6.618, 16.616], [-3.297, 3.378, 18.819], [-1.704, 7.966, 18.807], [1.481, 4.286, 18.829], [-0.978, 3.81, 18.828], [-5.756, 2.898, 18.807], [3.803, 4.74, 18.822], [-1.75, 1.576, 18.833], [-0.164, 6.184, 18.808], [-4.933, 5.265, 18.806], [0.654, 1.987, 18.793], [2.227, 6.612, 18.807], [-2.534, 5.697, 18.768], [-0.673, 2.462, 20.926], [0.906, 7.063, 20.914], [-3.87, 6.147, 20.904], [0.115, 4.763, 20.936], [-4.666, 3.846, 20.906], [4.898, 5.683, 20.928], [-2.272, 4.304, 20.913], [-7.06, 3.38, 20.904], [2.503, 5.23, 20.93], [1.712, 2.927, 20.913], [-3.072, 2.005, 20.91], [-1.485, 6.598, 20.914]]}}], "notes_on_the_results": {"notes": ["the search could add or remove atoms at the chemical potentials given, as if from a reservoir, and the interface energy includes what that gained; had the two crystals been their only source, with pure elements left over, the same cells would give 2.04 J/m², or less if those elements reacted in turn"]}, "run_times": ["structure search with the learned potential PET-MAD (205 atoms): 1,633 s on 16 vCPUs (AMD EPYC).", "r²SCAN relaxation in our DFT code (205 atoms): 779 s on 16 vCPUs (Intel Xeon).", "r²SCAN single point in our DFT code (205 atoms): 568 s on 60 vCPUs (AMD EPYC)."]}